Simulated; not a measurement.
{"formula": "Ba2RuO5", "space_group": "P4/mmm", "property": "relaxed structure and formation energy", "method": {"name": "r²SCAN", "program": "dft", "known_error": "On oxides and halides in our tests, it missed measured formation enthalpies by 0.07 eV per atom and volumes by 1% on average. Its competing phases and elements may have used any of our builds. Put on one zero, their energies agreed within 0.13 meV per atom in nine of ten, but about one magnetic run in fifty ended in another state."}, "notes": ["A learned potential took the relaxation's first steps, and DFT finished it. No distortion of lower symmetry was looked for, except any that an order of spins or orbitals brings, so the crystal may be unstable against one.", "The hull is built from a list of measured and predicted phases of these elements, in the same method. Most of those were relaxed by a learned potential and then loosely by DFT, which in a few left the potential's cell as it was.", "In our tests the cohesive energies of 22 transition metals missed by 0.4 eV per atom on average, and a compound carries its elements' errors in proportion.", "A label such as O1 counts that element's sites, in the structure's order.", "The formation energy is relative to bcc Ba, hcp Ru and O₂ molecules.", "Our list of phases has no other structure of this formula, so none was compared.", "Without a U, r²SCAN can turn an insulating oxide or halide with moments into a metal.", "The calculation leaves out spin–orbit coupling, which is strong on Ru, and can change or remove the moments, and with them the order and any gap.", "r²SCAN can give a metal moments that are too large, or that the real one lacks, and can choose the wrong order."], "caution": "Some of these results are doubtful; see the notes after them.", "values": {"formation_energy_eV_per_atom": -2.096, "energy_above_hull_meV_per_atom": 72, "cohesive_energy_eV_per_atom": 5.17, "band_gap_eV": 0.0, "states_at_fermi_level_per_eV_per_atom": 0.12, "unenhanced_sommerfeld_coefficient_mJ_per_K2_per_mol_of_atoms": 0.29, "density_g_per_cm3": 5.69, "volume_Å3_per_atom": 16.64, "magnetic_order": "antiferromagnetic", "kind_of_order_is_decided_in_this_method": true, "net_moment_μB_per_formula_unit": 0.0, "dimensions_of_bonding": 3, "is_polar": false, "nearest_neighbours_Å": {"Ru–O": 1.89, "Ba–O": 2.84}, "neighbours": {"Ba": "10 O (8 at 2.84 and 2 at 2.94 Å)", "Ru": "6 O (4 at 1.89 and 2 at 1.92 Å) [RuO₆ octahedron]", "O1": "2 Ru at 1.92 Å (180° apart) and 4 Ba at 2.94 Å", "O2": "1 Ru at 1.89 Å and 4 Ba at 2.84 Å"}, "shortest_distances_of_other_pairs_Å": {"Ba–Ru": 3.51, "Ba–Ba": 3.84, "Ru–Ru": 3.84}, "lowest_mixture_of_other_formulas": [{"formula": "Ba5Ru2O9(O2)", "space_group": "C2/c", "share_of_atoms": 0.562, "formation_energy_eV_per_atom": -2.271, "structure_is_from": "the Materials Project"}, {"formula": "Ba3Ru2O9", "space_group": "R-3c", "share_of_atoms": 0.438, "formation_energy_eV_per_atom": -2.036, "structure_is_from": "Alexandria"}], "energy_above_that_mixture_meV_per_atom": 72}, "structure": {"cell": {"a": 5.884, "c": 3.845}, "sites": [["Ba", "2e", 0, 0.5, 0.5], ["Ru", "1a", 0, 0, 0], ["O", "1b", 0, 0, 0.5], ["O", "4j", 0.2277, 0.2277, 0]], "relaxed_in": "r²SCAN", "before_relaxation": {"source": "a calculated one from the Open Quantum Materials Database", "space_group": "P4/mmm", "cell": {"a": 5.892, "c": 3.852}, "sites": [["Ba", "2e", 0, 0.5, 0.5], ["Ru", "1a", 0, 0, 0], ["O", "1b", 0, 0, 0.5], ["O", "4j", 0.2316, 0.2316, 0]]}}, "notes_on_the_results": {"notes": ["The states at the Fermi level are averaged over about 0.1 eV. Its bands overlap so little that this average may be what gives it most of them, so they and the Sommerfeld coefficient are only rough.", "Through its 10 O, Ba shares faces with 6 Ba and 4 Ru, and corners with 10 Ba. Through its 6 O, Ru shares faces with 8 Ba, and corners with 2 Ru (Ru–O–Ru 180°).", "It has no gap, as the valence and conduction bands overlap, by at least 0.08 eV."]}, "run_times": {"relaxation_and_ground_state": ["The learned potential PET-MAD, first guess at the structure, which DFT may not use (8 atoms): 12 s on 4 vCPUs (AMD EPYC).", "r²SCAN single point, 14 runs: from 7 s (8 atoms, 192 k-points, light settings) to 24 s (8 atoms, 648 k-points, spin-polarised) on 4 vCPUs (AMD EPYC), summing to 3.5 min.", "r²SCAN single point, 2 runs (16 atoms, 7×7×7 k-mesh, spin-polarised): 9 to 15 s each on 16 vCPUs (AMD EPYC).", "r²SCAN relaxation, 3 runs (spin-polarised): from 12 s (16 atoms, 192 k-points, 4 steps) to 19 s (16 atoms, 192 k-points, 6 steps) on 16 vCPUs (AMD EPYC), summing to 46 s.", "r²SCAN single point with band energies, 3 runs (16 atoms, 7×7×7 k-mesh, spin-polarised): from 28 s (bands at 84 k-points) to 46 s (bands at 276 k-points) on 16 vCPUs, summing to 1.8 min.", "Together these used 62 vCPU-minutes."]}}